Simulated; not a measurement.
{"series": "Responses to fields and strains: Hf0.5Zr0.5O2 with 2 X on cation sites and 2 uncompensated anion vacancies, in a cell of 32 formula units, stress-free", "what_changes": "the element X", "about": "These values are gathered from the members' own records, and the series may have further members that aren't given here. A pair of members is compared in the methods that have both. The methods disagree on it if two put it in opposite orders, each by more than any stated margin, and it's otherwise too close to tell if one is within that margin. Signs are counted likewise. A percentage is null where the mean size is within the margin. Agreement between methods doesn't show that they're right.", "quantities": [{"quantity": "the polar phase's mean static permittivity", "methods_and_checks": ["DFT, for one domain at 0 K, from structures that the learned potential PET-MAD proposed. Each functional has its own relaxations. Against measurements, the static permittivity of stress-free cells in r²SCAN+rVV10 had errors of −31 to +145% (8 values) in HfO2 and its alloys and −11 to +27% (6 values) in ZrO2 and its alloys."], "members": [{"member": "Si", "note": "In r²SCAN+rVV10, r²SCAN, PBEsol and HSE06 the polar cell lies 25 to 29% of the way from the pure phase to the tetragonal phase, so its piezoelectric constants can be far from an undistorted one's.", "r²SCAN+rVV10": 26.2, "r²SCAN": 27.2, "PBEsol": 27.9, "LDA": 26.5, "HSE06": 26.5}, {"member": "Ge", "r²SCAN+rVV10": 25.3, "r²SCAN": 24.4, "PBEsol": 25.4, "LDA": 26.7, "HSE06": 23.3}, {"member": "Sn", "r²SCAN+rVV10": 23.9, "r²SCAN": 24.6, "PBEsol": 25.3, "LDA": 23.9, "HSE06": 23.7}], "agreement": {"margin": 0.3, "all methods": {"on_each_member's_sign": {"agree": 3, "disagree": 0}, "on_each_pair's_order": {"agree": 1, "disagree": 1, "too_close_to_tell": 1}}, "r²SCAN against r²SCAN+rVV10": {"on_each_member's_sign": {"agree": 3, "disagree": 0}, "on_each_pair's_order": {"agree": 2, "disagree": 0, "too_close_to_tell": 1}, "mean_difference": 0.267, "mean_absolute_difference_as_percent_of_the_mean_size": 3.4, "mean_absolute_difference_in_changes_between_members_as_percent_of_their_mean_size": 82.6}, "PBEsol against r²SCAN+rVV10": {"on_each_member's_sign": {"agree": 3, "disagree": 0}, "on_each_pair's_order": {"agree": 2, "disagree": 0, "too_close_to_tell": 1}, "mean_difference": 1.07, "mean_absolute_difference_as_percent_of_the_mean_size": 4.2, "mean_absolute_difference_in_changes_between_members_as_percent_of_their_mean_size": 69.6}, "LDA against r²SCAN+rVV10": {"on_each_member's_sign": {"agree": 3, "disagree": 0}, "on_each_pair's_order": {"agree": 2, "disagree": 0, "too_close_to_tell": 1}, "mean_difference": 0.567, "mean_absolute_difference_as_percent_of_the_mean_size": 2.3, "mean_absolute_difference_in_changes_between_members_as_percent_of_their_mean_size": 60.9}, "HSE06 against r²SCAN+rVV10": {"on_each_member's_sign": {"agree": 3, "disagree": 0}, "on_each_pair's_order": {"agree": 2, "disagree": 1}, "mean_difference": -0.633, "mean_absolute_difference_as_percent_of_the_mean_size": 3.3, "mean_absolute_difference_in_changes_between_members_as_percent_of_their_mean_size": 100.0}}}, {"quantity": "the polar phase's e33, in C/m²", "methods_and_checks": ["DFT, for one domain at 0 K, from structures that the learned potential PET-MAD proposed. Each functional has its own relaxations. Signs are for an axis along the polarisation, as counted from the fluorite structure. This quantity wasn't checked against measurements in HfO2 or ZrO2."], "members": [{"member": "Si", "note": "In r²SCAN+rVV10, r²SCAN, PBEsol and HSE06 the polar cell lies 25 to 29% of the way from the pure phase to the tetragonal phase, so its piezoelectric constants can be far from an undistorted one's.", "r²SCAN+rVV10": -1.47, "r²SCAN": -1.7, "PBEsol": -1.39, "LDA": -1.25, "HSE06": -2.04}, {"member": "Ge", "r²SCAN+rVV10": -2.07, "r²SCAN": -1.5, "PBEsol": -1.61, "LDA": -2.25, "HSE06": -1.33}, {"member": "Sn", "r²SCAN+rVV10": -1.32, "r²SCAN": -1.14, "PBEsol": -1.24, "LDA": -1.45, "HSE06": -1.11}], "agreement": {"margin": 0.015, "all methods": {"on_each_member's_sign": {"agree": 3, "disagree": 0}, "on_each_pair's_order": {"agree": 1, "disagree": 2}}, "r²SCAN against r²SCAN+rVV10": {"on_each_member's_sign": {"agree": 3, "disagree": 0}, "on_each_pair's_order": {"agree": 2, "disagree": 1}, "mean_difference": 0.173, "mean_absolute_difference_as_percent_of_the_mean_size": 20.2, "mean_absolute_difference_in_changes_between_members_as_percent_of_their_mean_size": 106.7}, "PBEsol against r²SCAN+rVV10": {"on_each_member's_sign": {"agree": 3, "disagree": 0}, "on_each_pair's_order": {"agree": 3, "disagree": 0}, "mean_difference": 0.207, "mean_absolute_difference_as_percent_of_the_mean_size": 12.8, "mean_absolute_difference_in_changes_between_members_as_percent_of_their_mean_size": 50.7}, "LDA against r²SCAN+rVV10": {"on_each_member's_sign": {"agree": 3, "disagree": 0}, "on_each_pair's_order": {"agree": 2, "disagree": 1}, "mean_difference": -0.03, "mean_absolute_difference_as_percent_of_the_mean_size": 10.9, "mean_absolute_difference_in_changes_between_members_as_percent_of_their_mean_size": 53.3}, "HSE06 against r²SCAN+rVV10": {"on_each_member's_sign": {"agree": 3, "disagree": 0}, "on_each_pair's_order": {"agree": 2, "disagree": 1}, "mean_difference": 0.127, "mean_absolute_difference_as_percent_of_the_mean_size": 31.3, "mean_absolute_difference_in_changes_between_members_as_percent_of_their_mean_size": 174.7}}}, {"quantity": "the polar phase's d33 with its plane clamped, in pm/V", "methods_and_checks": ["DFT, for one domain at 0 K, from structures that the learned potential PET-MAD proposed. Each functional has its own relaxations. Signs are for an axis along the polarisation, as counted from the fluorite structure. This quantity wasn't checked against measurements in HfO2 or ZrO2."], "members": [{"member": "Si", "note": "In r²SCAN+rVV10, r²SCAN, PBEsol and HSE06 the polar cell lies 25 to 29% of the way from the pure phase to the tetragonal phase, so its piezoelectric constants can be far from an undistorted one's. The polar phase's softest strain has a modulus of 37 GPa in r²SCAN+rVV10, 22 GPa in r²SCAN, 34 GPa in PBEsol, 46 GPa in LDA and 9 GPa in HSE06, so the constants d that involve it are uncertain.", "r²SCAN+rVV10": -4.92, "r²SCAN": -7.71, "PBEsol": -5.05, "LDA": -3.66, "HSE06": -17.94}, {"member": "Ge", "r²SCAN+rVV10": -6.65, "r²SCAN": -4.48, "PBEsol": -4.97, "LDA": -7.47, "HSE06": -3.83}, {"member": "Sn", "r²SCAN+rVV10": -3.69, "r²SCAN": -3.17, "PBEsol": -3.64, "LDA": -4.13, "HSE06": -3.01}], "agreement": {"margin": 0.05, "all methods": {"on_each_member's_sign": {"agree": 3, "disagree": 0}, "on_each_pair's_order": {"agree": 1, "disagree": 2}}, "r²SCAN against r²SCAN+rVV10": {"on_each_member's_sign": {"agree": 3, "disagree": 0}, "on_each_pair's_order": {"agree": 2, "disagree": 1}, "mean_difference": -0.0333, "mean_absolute_difference_as_percent_of_the_mean_size": 35.9, "mean_absolute_difference_in_changes_between_members_as_percent_of_their_mean_size": 167.6}, "PBEsol against r²SCAN+rVV10": {"on_each_member's_sign": {"agree": 3, "disagree": 0}, "on_each_pair's_order": {"agree": 2, "disagree": 1}, "mean_difference": 0.533, "mean_absolute_difference_as_percent_of_the_mean_size": 12.2, "mean_absolute_difference_in_changes_between_members_as_percent_of_their_mean_size": 61.1}, "LDA against r²SCAN+rVV10": {"on_each_member's_sign": {"agree": 3, "disagree": 0}, "on_each_pair's_order": {"agree": 2, "disagree": 1}, "mean_difference": 0.0, "mean_absolute_difference_as_percent_of_the_mean_size": 16.5, "mean_absolute_difference_in_changes_between_members_as_percent_of_their_mean_size": 70.3}, "HSE06 against r²SCAN+rVV10": {"on_each_member's_sign": {"agree": 3, "disagree": 0}, "on_each_pair's_order": {"agree": 2, "disagree": 1}, "mean_difference": -3.17, "mean_absolute_difference_as_percent_of_the_mean_size": 108.3, "mean_absolute_difference_in_changes_between_members_as_percent_of_their_mean_size": 535.1}}}, {"quantity": "the tetragonal phase's mean static permittivity", "methods_and_checks": ["DFT, for one domain at 0 K, from structures that the learned potential PET-MAD proposed. Each functional has its own relaxations. Against measurements, the static permittivity of stress-free cells in r²SCAN+rVV10 had errors of −31 to +145% (8 values) in HfO2 and its alloys and −11 to +27% (6 values) in ZrO2 and its alloys."], "members": [{"member": "Si", "note": "In r²SCAN+rVV10, r²SCAN, PBEsol and HSE06 the tetragonal cell has distorted with the cell's own period, and only 44 to 58% of the Hf and Zr that could have eight bonds keep them. That can halve its permittivity. The other methods are in a less distorted form.", "r²SCAN+rVV10": 33.5, "r²SCAN": 32.1, "PBEsol": 36.0, "LDA": 35.4, "HSE06": 30.2}, {"member": "Ge", "note": "In r²SCAN and HSE06 the tetragonal cell has distorted with the cell's own period, and only 36 to 49% of the Hf and Zr that could have eight bonds keep them. That can halve its permittivity. The other methods are in a less distorted form. In r²SCAN+rVV10 the tetragonal cell would deform if it were wholly free, so its permittivity is only that of a held cell. The other methods weren't tested for that.", "PBEsol": 40.5, "LDA": 37.8, "HSE06": 33.9}, {"member": "Sn", "note": "In r²SCAN and HSE06 the tetragonal cell has distorted with the cell's own period, and only 58 to 76% of the Hf and Zr that could have eight bonds keep them. That can halve its permittivity.", "r²SCAN+rVV10": 43.3, "r²SCAN": 41.0, "PBEsol": 43.2, "LDA": 39.3, "HSE06": 34.8}]}, {"quantity": "the monoclinic phase's mean static permittivity", "methods_and_checks": ["DFT, for one domain at 0 K, from structures that the learned potential PET-MAD proposed. Each functional has its own relaxations. Against measurements, the static permittivity of stress-free cells in r²SCAN+rVV10 had errors of −31 to +145% (8 values) in HfO2 and its alloys and −11 to +27% (6 values) in ZrO2 and its alloys."], "members": [{"member": "Si", "r²SCAN+rVV10": 19.1, "r²SCAN": 19.5, "PBEsol": 20.0, "LDA": 19.3, "HSE06": 19.0}, {"member": "Ge", "r²SCAN+rVV10": 19.0, "r²SCAN": 19.3, "PBEsol": 20.2, "LDA": 19.2, "HSE06": 18.5}, {"member": "Sn", "r²SCAN+rVV10": 19.8, "r²SCAN": 20.0, "PBEsol": 21.0, "LDA": 20.3, "HSE06": 19.2}], "agreement": {"margin": 0.2, "all methods": {"on_each_member's_sign": {"agree": 3, "disagree": 0}, "on_each_pair's_order": {"agree": 1, "disagree": 0, "too_close_to_tell": 2}}, "r²SCAN against r²SCAN+rVV10": {"on_each_member's_sign": {"agree": 3, "disagree": 0}, "on_each_pair's_order": {"agree": 2, "disagree": 0, "too_close_to_tell": 1}, "mean_difference": 0.3, "mean_absolute_difference_as_percent_of_the_mean_size": 1.6, "mean_absolute_difference_in_changes_between_members_as_percent_of_their_mean_size": 25.0}, "PBEsol against r²SCAN+rVV10": {"on_each_member's_sign": {"agree": 3, "disagree": 0}, "on_each_pair's_order": {"agree": 2, "disagree": 0, "too_close_to_tell": 1}, "mean_difference": 1.1, "mean_absolute_difference_as_percent_of_the_mean_size": 5.7, "mean_absolute_difference_in_changes_between_members_as_percent_of_their_mean_size": 37.5}, "LDA against r²SCAN+rVV10": {"on_each_member's_sign": {"agree": 3, "disagree": 0}, "on_each_pair's_order": {"agree": 2, "disagree": 0, "too_close_to_tell": 1}, "mean_difference": 0.3, "mean_absolute_difference_as_percent_of_the_mean_size": 1.6, "mean_absolute_difference_in_changes_between_members_as_percent_of_their_mean_size": 37.5}, "HSE06 against r²SCAN+rVV10": {"on_each_member's_sign": {"agree": 3, "disagree": 0}, "on_each_pair's_order": {"agree": 1, "disagree": 0, "too_close_to_tell": 2}, "mean_difference": -0.4, "mean_absolute_difference_as_percent_of_the_mean_size": 2.1, "mean_absolute_difference_in_changes_between_members_as_percent_of_their_mean_size": 62.5}}}]}